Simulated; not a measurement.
{"formula": "Cu2ZnSnS4", "space_group": "Pmn2_1", "property": "point defect", "of": {"defect": "Cu on Zn's site"}, "method": {"name": "DD-RSH-CAM supercell at one k-point, with the atoms held where r²SCAN left them after a search in PBEsol, and corrected for its size", "program": "VASP 6.6.1, with our DFT code for the band gap and the permittivities, and pydefect 0.10.1 for the correction", "known_error": "This sort of defect wasn't checked systematically, but donors' levels deeper than 0.1 eV were 0.4 eV from measured ones on average, and anion vacancies' 0.2 eV."}, "notes": ["Those differ slightly, which adds to the error of any difference between the runs, and can by itself fail a check.", "Charges from +3 to −3 were calculated, in a supercell of 64 atoms whose images lie 11.9 Å apart. There, at one mean-value k-point, away from Γ, VASP relaxed 19 defect structures with PBEsol, and then, with r²SCAN, the best at each charge that the defect held. A relaxation stops, often at its first step in the second functional, once it is predicted to gain under 4 meV more in the first or 8 meV in the second, and that gain is counted. One that runs out of steps may have up to 50 meV left. The size correction (after Kumagai and Oba) uses a static permittivity of 9.9 to 11.2 by axis, from our DFT code's perturbation theory with r²SCAN. That functional gives this crystal a direct gap of only 0.39 eV, so the permittivity is a rough one, from a coarse k-mesh that avoids the points of high symmetry.", "Where Cu has a partly filled d or f shell, its levels are less sure, since its structures and spins are r²SCAN's, and a hybrid too can misplace such a shell.", "Only the nearest neighbours are listed, so longer bonds may be left out.", "The remaining notes are on the crystal's structure and ground state.", "A real form can lie above another if it is made at high pressure or temperature. DFT can also misrank two forms, as r²SCAN puts rutile above anatase, and hcp Co above bcc.", "r²SCAN puts Cu's and Ag's filled d levels too high, so such a compound's gap is typically 0.6 to 1.1 eV too narrow, and can close."], "caution": "The crystal's structure or ground state is in some doubt; see the notes after the results.", "values": {"host_band_gap_eV": 1.68, "stable_charges": [0, -1], "transition_levels": [{"charges": "0/-1", "above_valence_band_eV": 0.92, "below_conduction_band_eV": 0.77}]}, "structure": {"cell": {"a": 7.607, "b": 6.615, "c": 6.304}, "sites": [["Cu", "4b", 0.2508, 0.1683, 0], ["Zn", "2a", 0, 0.3341, 0.4953], ["Sn", "2a", 0, 0.664, 0.9957], ["S", "2a", 0, 0.3177, 0.867], ["S", "2a", 0, 0.671, 0.383], ["S", "4b", 0.2432, 0.1554, 0.3628]], "relaxed_in": "r²SCAN", "starting_structure": "a calculated one from the Materials Project"}, "ground_state": {"method": "r²SCAN", "program": "our DFT code", "energy_above_hull_meV_per_atom": 10, "magnetic_order": "none"}, "notes_on_the_results": {"notes": ["VASP then ran DD-RSH-CAM on three of the defect's structures and on the perfect cell, with the atoms held. Those are the states that were stable in r²SCAN or might become so, and the hybrid hasn't tested any other charge. The valence-band top is the perfect cell's highest level, moved by r²SCAN's step from its k-point to the true top, and the gap of 1.7 eV is DD-RSH-CAM's by our DFT code. These values leave out spin–orbit coupling, which hardly changes the ground state's gap. DD-RSH-CAM's share of exact exchange falls from 100% at short range to 11% at long range, which is the inverse of the crystal's electronic permittivity, and is half way between at 0.4 Å. In our tests DD-RSH-CAM gives Cu₂O its measured gap, but makes those of CuCl, CuBr and CuI 0.5 to 0.8 eV too wide.", "As the Fermi level rises through the gap, the defect's charge goes from 0 to −1. (0/−1) lies 0.92 eV above the valence-band top and 0.77 eV below the conduction-band bottom. No positive state was found to be stable in the gap (though the crossing (+1/0) lies only 0.48 eV inside the valence band).", "Counting from the valence-band top, the study from r²SCAN's energies, in HSE06's gap of 1.2 eV, has (0/−1) at 0.11 eV. That puts (0/−1) 1.11 eV below HSE06's conduction-band bottom.", "At a charge of −1, it has 4 S at 2.29 Å, where Zn had 4 S at 2.35 Å. At a charge of 0, with one unpaired electron and 88% of the atoms' spin on one Cu, it has 4 S at 2.29 Å, where Zn had 4 S at 2.35 Å.", "The remaining notes are on the crystal's structure and ground state.", "Another structure of this formula, a measured one (COD 4328658) in space group I-4, lies 8 meV per atom below the crystal."]}, "run_times": {"this_property": ["Our DFT code, r²SCAN DFPT permittivity and Born charges with their ground state (16 atoms, 120 k-points, further k-points of its own for the field's response): 2.2 min on 16 vCPUs (AMD EPYC).", "Our DFT code, RPA@r²SCAN dielectric matrix at one q-point with its ground state (16 atoms, 2 k-points, 1,323 empty bands, 150 eV screening cutoff): 31 s on 16 vCPUs (AMD EPYC).", "Our DFT code, DD-RSH-CAM single point (16 atoms, 54 k-points): 3.6 min on 16 vCPUs (AMD EPYC).", "Our DFT code, r²SCAN single point (16 atoms, 36 k-points): 27 s on 4 vCPUs (Intel Xeon).", "Our DFT code, HSE06 single point (16 atoms, 54 k-points): 2.9 min on 16 vCPUs (AMD EPYC).", "Our DFT code, r²SCAN single point with band energies (16 atoms, 64 k-points, bands at 4 k-points): 48 s on 4 vCPUs (Intel Xeon).", "Our DFT code, r²SCAN DFPT permittivity and Born charges with their ground state (16 atoms, 36 k-points): 5.3 min on 16 vCPUs (AMD EPYC).", "Our DFT code, r²SCAN DFPT Γ-point phonons with their ground state (16 atoms, 36 k-points): 75 min on 16 vCPUs (AMD EPYC).", "pydefect, finite-size charge corrections, 21 runs: 2 to 3 s each on 4 vCPUs, summing to 56 s.", "Its runs, timed or not, include those on the perfect crystal, and the semilocal search for the defect's structures."]}}